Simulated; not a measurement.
{"formula": "FrCuS", "space_group": "Cmcm", "property": "electric field gradients and quadrupole couplings", "method": {"name": "r²SCAN+rVV10", "program": "dft", "known_error": "In our tests on 74 crystals, 83 quadrupole couplings of various elements lay typically 10% from the measured ones, and within 25% four times in five, though small ones can be far off."}, "notes": ["The gradients are for atoms at rest. Vzz is the tensor's principal value of largest size. A coupling is the size of eQVzz/h, for the isotope's tabulated quadrupole moment Q (Stone, IAEA, INDC(NDS)-0833, 2021).", "We haven't compared a gradient at Fr with measurement, so the known error doesn't cover it.", "The values leave out spin–orbit coupling.", "The remaining notes are on the crystal's structure and ground state.", "Nearly all the compounds of Fr from which the hull is built are copies of like elements' compounds, so a missing competing phase is likelier than usual.", "r²SCAN+rVV10 puts Cu's and Ag's filled d levels too high, so such a compound's gap is typically 0.6 to 1.1 eV too narrow, and can close."], "structure": {"cell": {"a": 5.359, "b": 14.984, "c": 5.078}, "sites": [["Fr", "4c", 0, 0.3522, 0.25], ["Cu", "4a", 0, 0, 0], ["S", "4c", 0, 0.1152, 0.25]], "relaxed_in": "r²SCAN+rVV10", "starting_structure": "a guess, made by putting other elements into another crystal's structure, with its cell estimated from like compounds, by learned potentials and a fit to DFT's volumes"}, "values": {"sites": {"Fr": {"Vzz_1e21_V_per_m2": 11.0, "asymmetry": 0.56}, "Cu": {"Vzz_1e21_V_per_m2": -9.91, "asymmetry": 0.06, "Vzz_axis": "towards a neighbouring S", "isotope": "63Cu", "quadrupole_coupling_size_MHz": 52.7, "highest_NQR_line_MHz": 26.4}, "S": {"Vzz_1e21_V_per_m2": -4.79, "asymmetry": 0.7, "isotope": "33S", "quadrupole_coupling_size_MHz": 8.03, "highest_NQR_line_MHz": 4.33}}}, "ground_state": {"method": "r²SCAN+rVV10", "program": "dft", "energy_above_hull_meV_per_atom": 0, "magnetic_order": "none"}, "notes_on_the_results": {"notes": ["Among the atoms of Cu, Vzz lies along 2 different directions.", "By Löwdin's projections, Cu's d orbitals hold 9.78 electrons, and dxy + dx²−y² − (dxz + dyz)/2 − dz² is +0.17, with z along the axis of Vzz. These counts move charge from anions to cations, so they compare only between sites with like neighbours, and to about 0.03 electron. A positive imbalance makes Vzz more positive, but uneven p orbitals, which aren't counted, often outweigh it."]}, "run_times": {"this_property": ["r²SCAN+rVV10 single point with electric field gradients (6 atoms, 200 k-points): 44 s on 4 vCPUs (Intel Xeon).", "r²SCAN+rVV10 single point (6 atoms, 200 k-points): 49 s on 4 vCPUs (Intel Xeon).", "Together these used 6.2 vCPU-minutes."]}}